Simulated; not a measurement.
{"material": "amorphous In₇₉Ga₂₁ oxide", "nominal_atomic_percent": {"Ga": 8.4, "In": 31.6, "O": 60.0}, "how_its_cells_were_made": "The learned potential PET-MAD-S 1.6 cooled 6 melts of about 100 atoms (starting temperature 3300 to 4000 K) at 73 to 89 K/ps, with its pressure corrected to DFT's, to 45% of their starting temperature, and then to 300 K in a few ps. VASP, in r²SCAN+rVV10 without spin, then relaxed each glass's atoms and volume at 0 K. Springs kept the hot anions from pairing. So fast a quench leaves more disorder than a real glass has, and the composition may really crystallise or unmix.", "cell": "Number 5 of 6. One cell's values scatter about the glass's.", "atoms_in_the_cell": {"Ga": 8, "In": 32, "O": 60}, "structure": {"method": "A learned potential's quench, last relaxed in r²SCAN+rVV10 by our DFT code.", "cubic_cell_side_angstrom": 10.88, "positions_angstrom": {"Ga": [[2.34, 2.87, 4.64], [0.84, 7.79, 10.29], [2.71, 10.0, 8.61], [4.36, 5.46, 4.51], [9.22, 0.08, 4.05], [7.82, 1.9, 6.37], [0.21, 6.41, 2.73], [9.7, 6.65, 7.51]], "In": [[4.18, 8.65, 6.31], [1.07, 5.24, 6.1], [9.54, 3.53, 4.6], [0.82, 4.75, 9.35], [0.76, 1.66, 7.01], [3.06, 8.05, 3.25], [6.32, 3.47, 3.4], [0.64, 9.05, 6.47], [5.55, 0.93, 8.67], [8.84, 3.57, 8.5], [8.85, 8.67, 1.75], [4.44, 0.86, 5.55], [3.77, 1.68, 2.29], [6.68, 5.78, 7.0], [0.48, 10.45, 0.69], [2.74, 2.21, 10.09], [5.69, 3.95, 10.26], [4.0, 3.93, 7.2], [5.98, 6.68, 1.35], [7.68, 8.98, 6.43], [3.91, 9.74, 0.56], [3.13, 4.91, 1.39], [0.73, 2.77, 1.64], [8.67, 6.61, 4.07], [8.67, 4.05, 1.41], [7.58, 0.95, 0.49], [1.26, 10.46, 3.76], [3.64, 6.65, 9.14], [9.45, 10.64, 8.62], [6.46, 8.85, 9.36], [8.84, 6.3, 10.43], [6.17, 9.62, 3.12]], "O": [[7.39, 10.3, 8.06], [4.84, 2.32, 4.03], [6.03, 7.93, 7.32], [2.43, 5.2, 7.89], [2.18, 9.53, 2.04], [2.98, 2.24, 6.36], [10.58, 5.37, 4.26], [9.76, 5.93, 1.51], [9.91, 2.87, 2.58], [4.55, 5.7, 0.09], [10.7, 10.77, 5.33], [2.84, 4.65, 5.16], [2.35, 3.37, 2.82], [10.16, 7.93, 3.32], [4.43, 2.74, 8.89], [8.41, 1.68, 4.62], [0.58, 3.0, 5.4], [5.21, 5.29, 8.42], [7.98, 4.65, 3.56], [10.46, 4.76, 7.55], [10.47, 8.56, 0.51], [1.66, 3.9, 0.21], [1.15, 2.62, 8.8], [7.55, 7.92, 0.02], [7.12, 2.63, 1.63], [4.54, 8.39, 9.93], [4.26, 7.23, 4.77], [8.18, 5.86, 8.47], [1.82, 1.18, 0.95], [7.18, 5.18, 0.42], [6.09, 1.58, 6.72], [0.22, 7.08, 6.35], [8.25, 6.89, 6.05], [2.64, 1.06, 4.06], [5.51, 4.64, 5.7], [7.99, 9.69, 4.56], [4.12, 10.56, 7.36], [4.75, 8.26, 2.0], [3.57, 0.29, 9.83], [4.96, 5.12, 2.8], [9.56, 0.38, 10.57], [9.7, 4.16, 10.32], [9.57, 8.84, 7.54], [7.28, 7.59, 2.81], [8.13, 3.74, 6.45], [1.75, 9.37, 10.16], [7.19, 2.52, 9.55], [2.02, 6.36, 2.56], [4.21, 3.0, 0.71], [5.14, 9.9, 4.88], [1.02, 10.64, 7.85], [7.83, 10.44, 2.08], [4.92, 0.06, 1.94], [10.53, 6.82, 9.26], [6.18, 10.71, 10.35], [9.37, 1.58, 7.52], [10.45, 10.88, 2.62], [1.98, 6.4, 10.44], [2.2, 9.03, 4.99], [2.7, 8.26, 7.78]]}}, "density": {"method": "The volume that VASP's r²SCAN+rVV10 gave after the learned potential's quench.", "known_error": "It was 4% from the measured density (root mean square) in 45 oxide glasses and dense films.", "g_per_cm3": 6.69}, "thermal_conductivity": {"method": "Calculated by the harmonic theory of Allen and Feldman, in r²SCAN+rVV10 without spin, by our plane-wave PAW DFT code. That relaxed the cell's atoms again at its volume, to 0.003 eV/Å, and found its force constants by perturbation theory, at 500 eV and Γ. They were interpolated to 4×4×4 wavevectors, with the long-ranged forces of the Born charges. A mode's diffusivity sums its couplings to the others by the heat flux, and we gave that sum's delta function a Gaussian's standard deviation of 1 meV, which is four spacings of the lower half of the modes. The modes have Bose–Einstein statistics, and the structure is frozen at every temperature. Anharmonicity, the long free paths of sound waves, any electrons' heat and a film's interfaces are left out.", "known_error": "It usually reads low, and it failed its check on films. For about 55 bulk oxide glasses at room temperature, it gave a median 0.8 of the measured value, and 0.65 to 1.1 for eight in ten. About a quarter of those were measured as diffusivities, which we multiplied by our own heat capacities. For 19 oxide and nitride films the median was 0.8 too, but that range was 0.5 to 1.6, and it predicted the changes between one laboratory's films no better than assuming none. In–Zn and In–Ga–Zn oxides read 0.45 to 0.75, and no oxide of Hf or Zr could be checked. Other temperatures are nearly unchecked, and the cold values can be much lower still, as Si₃N₄'s was at 100 K.", "at_300_k_w_per_m_k": 0.8, "along_x_y_and_z_at_300_k_w_per_m_k": [0.81, 0.765, 0.826], "by_temperature_w_per_m_k": {"100 K": 0.453, "150 K": 0.594, "200 K": 0.691, "250 K": 0.756, "300 K": 0.8, "400 K": 0.854, "500 K": 0.882, "600 K": 0.899}}, "dielectric_response": {"method": "Perturbation theory in r²SCAN+rVV10 by our DFT code, on a shifted 2×2×2 mesh, with the ions' part from the harmonic modes at Γ. One soft mode can dominate that part in a cell.", "known_error": "These weren't themselves checked against measurements. In 356 oxide cells both constants were a median 2% above those of a method in VASP, whose static constant erred by about 25% against measured oxides. That one was 1.6 to 1.8 times too high for five of nine films with much La or Zr, and only 0.4 to 0.6 of the four highest measured constants, those of Nb₂O₅, SrTa₂O₆, LaLuO₃ and a bismuth borate.", "electronic_dielectric_constant": 4.37, "static_dielectric_constant": 21.2, "mean_born_charges_e": {"Ga": 2.97, "In": 3.27, "O": -2.14}}, "run_times": ["r²SCAN+rVV10 relaxation, perturbation theory with a field and Allen–Feldman sums in our DFT code (100 atoms): 791 s on 16 vCPUs (AMD EPYC)."]}